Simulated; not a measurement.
{"formula": "URh3B", "space_group": "Pm-3m", "property": "electric field gradients and quadrupole couplings", "method": {"name": "r²SCAN", "program": "dft", "known_error": "In our tests on 74 crystals, none a known magnet or with a U, 83 quadrupole couplings lay typically 10% from the measured ones, but small ones can be far off, and in four salts with nearly degenerate d orbitals Fe's Mössbauer splittings were mostly 1.6 to 3 times too large."}, "notes": ["The gradients are for atoms at rest. Vzz is the tensor's principal value of largest size.", "Spin–orbit coupling is left out, which can move the gradients at and beside U. In our tests it moved some heavy elements' by next to nothing, and Bi's in Bi₂Se₃ by over half.", "The gradients are those of the magnetic state, whose order, uneven filling of the orbitals or slight distortion can give a site a gradient or an asymmetry that the structure's symmetry forbids. Where it makes a site's atoms differ, the largest is given.", "The remaining notes are on the crystal's structure and ground state.", "A partly filled 5f shell has several states in r²SCAN, and a calculation can end in one that is up to 0.1 eV per atom above the lowest, with another gap and another ranking of the magnetic orders. In our tests, r²SCAN's volumes for metals with moments on uranium ran from 4% too small to 7% too large.", "DFT can miss strong correlation in the 5f bands of uranium, so the real states at the Fermi level may be quite different.", "r²SCAN can give a metal moments that are too large, or that the real one lacks, and can choose the wrong order."], "caution": "The crystal's structure or ground state is in some doubt; see the notes after the results.", "values": {"sites": {"U": {"Vzz_1e21_V_per_m2": 0.0}, "Rh": {"Vzz_1e21_V_per_m2": -6.7, "asymmetry": 0.0, "Vzz_axis": "along ⟨100⟩ (towards a neighbouring B)"}, "B": {"Vzz_1e21_V_per_m2": 0.0}}}, "structure": {"cell": {"a": 4.206}, "sites": [["U", "1a", 0, 0, 0], ["Rh", "3c", 0, 0.5, 0.5], ["B", "1b", 0.5, 0.5, 0.5]], "relaxed_in": "r²SCAN", "starting_structure": "a calculated one from the Materials Project"}, "ground_state": {"method": "r²SCAN", "program": "dft", "energy_above_hull_meV_per_atom": 12, "magnetic_order": "ferromagnetic"}, "notes_on_the_results": {"notes": ["Among the atoms of Rh, Vzz lies along 3 different directions.", "By Löwdin's projections, Rh's d orbitals hold 8.26 electrons, and dxy + dx²−y² − (dxz + dyz)/2 − dz² is +0.25, with z along the axis of Vzz. These counts move charge from anions to cations, so they compare only between sites with like neighbours, and to about 0.03 electron. A positive imbalance makes Vzz more positive, but uneven p orbitals, which aren't counted, often outweigh it.", "The remaining notes are on the crystal's structure and ground state.", "The ground state's moments on uranium are the spins alone, without the orbital moments that spin–orbit coupling brings. The real moments on uranium, and their order, may be quite different, and in many such metals they vanish."]}, "run_times": {"this_property": ["r²SCAN single point with electric field gradients, 2 runs (5 atoms, spin-polarised): 31 s (2,916 k-points) and 46 s (5,324 k-points) on 4 vCPUs (AMD EPYC).", "r²SCAN single point (5 atoms, 1,372 k-points, spin-polarised): 19 s on 4 vCPUs (AMD EPYC).", "Together these used 6.4 vCPU-minutes."]}}